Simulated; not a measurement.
{"formula": "Al4C3", "space_group": "R-3m", "property": "point defect", "of": {"defect": "Ti on Al's site", "site": ["Al", "6c", 0, 0, 0.1301]}, "method": {"name": "r²SCAN supercell at one k-point, searched from several starting structures in PBEsol, corrected for its size, and set against HSE06's band edges", "program": "VASP 6.6.1, with our DFT code for the band edges and the permittivity, and pydefect 0.10.1 for the correction", "known_error": "Twenty donors' levels were 0.15 eV from measured ones on average, but the seven deeper than 0.1 eV were 0.4 off and the worst 1.4; formation energies were 0.5 eV off for Schottky and Frenkel pairs, nearly all in halides, and a like calculation of neutral oxygen vacancies was 0.8 eV off."}, "notes": ["Aligned by the mean electrostatic potential, HSE06's valence-band top lies 0.50 eV below r²SCAN's, and its conduction-band bottom 0.04 eV below r²SCAN's, whose gap is 1.70 eV with the supercell's settings. Unless it is said below, a deep level stays put while those edges move, so its depth changes by that edge's shift.", "Where Ti has a partly filled d or f shell, its levels are less sure, since r²SCAN misplaces such a shell.", "Only the nearest neighbours are listed, so longer bonds may be left out.", "The remaining notes are on the crystal's structure and ground state.", "The gap in r²SCAN is typically 20 to 30% too narrow, by our tests."], "caution": "Some of these results are doubtful; see the notes after them.", "values": {"host_band_gap_eV": 2.16, "stable_charges": [1, 0], "further_charges_may_be_stable": true, "transition_levels": [{"charges": "+1/0", "above_valence_band_eV": 2.04, "below_conduction_band_eV": 0.12}], "formation_energy_with_fermi_level_at_valence_band_top_eV": {"+1": 0.14, "0": 2.17}, "formation_energy_with_fermi_level_in_mid_gap_eV": 1.21, "growth_for_these_energies": {"favours_the_defect": "most", "chemical_potentials_from_elements_at_0_K_eV": {"Ti": -1.54, "Al": -0.07}, "in_equilibrium_with": ["solid TiAl₃", "solid TiC from the Materials Project"]}, "unpaired_electrons": {"+1": 0, "0": 1}}, "structure": {"cell": {"a": 3.337, "c": 24.948}, "sites": [["Al", "6c", 0, 0, 0.1301], ["Al", "6c", 0, 0, 0.2935], ["C", "3a", 0, 0, 0], ["C", "6c", 0, 0, 0.2168]], "relaxed_in": "r²SCAN", "starting_structure": "a measured one from the Crystallography Open Database"}, "ground_state": {"method": "r²SCAN", "program": "our DFT code", "energy_above_hull_meV_per_atom": 0, "magnetic_order": "none"}, "notes_on_the_results": {"notes": ["Charges from +1 to −1 were calculated, in a supercell of 63 atoms whose images lie 9.8 Å apart. There, at one k-point, VASP relaxed nine defect structures with PBEsol, and then, with r²SCAN, the best at each charge that the defect held. A relaxation stops, often at its first step in the second functional, once it is predicted to gain under 4 meV more in the first or 8 meV in the second, and that gain is counted. One that runs out of steps may have up to 50 meV left. The size correction (after Kumagai and Oba) uses a static permittivity of 15.3 to 17.1 by axis. Of two sites it is on the one that is lowest at a charge of +1, by 0.14 eV in PBEsol. Its other charges were started only there, and on another site its levels may differ.", "At the level (+1/0) the electron is localised on a single Ti (one with 4 C neighbours), though it is at the point of spreading. Its energy is taken from the orbital that it fills, in the distorted cell with that orbital empty, since r²SCAN would spread it out, and moves with the conduction-band bottom from r²SCAN to HSE06. It isn't known whether the defect can turn negative, since no starting structure put a second electron into the first one's distortion.", "At a charge of +1, it has 4 C at 1.98 to 2.07 Å, where Al had 4 C at 1.96 to 2.16 Å. At a charge of 0 the defect has the localised electron. 69% of its orbital is on one Ti. The Ti's 4 bonds to C, of 1.98 to 2.07 Å, lengthen by between 0.01 and 0.10 Å.", "These further numbers aren't settled. The distortion that traps the electron costs 0.27 eV, so that its light would peak at 1.76 eV."]}, "run_times": {"this_property": ["Our DFT code, r²SCAN single point (7 atoms, 121 k-points): 3 s on 4 vCPUs (AMD EPYC).", "Our DFT code, HSE06 single point with band energies (7 atoms, 121 k-points, bands at 3 k-points): 17 s on 16 vCPUs (AMD EPYC).", "Our DFT code, r²SCAN single point with band energies (7 atoms, 432 k-points, bands at 4 k-points): 2 s on 4 vCPUs (AMD EPYC).", "Our DFT code, r²SCAN DFPT Γ-point phonons, permittivity and Born charges with their ground state (7 atoms, 256 k-points, 256-point k-mesh for the field's response in a reduced basis): 94 s on 16 vCPUs (Intel Xeon).", "pydefect, finite-size charge corrections, 11 runs: 2 to 3 s each on 4 vCPUs, summing to 24 s.", "Its runs, timed or not, include those on the perfect crystal, and any on an element, but not those behind its hull of competing phases."]}}